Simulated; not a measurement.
{"formula": "NaPt2Se3", "space_group": "P6_3mc", "property": "large polarons", "method": {"name": "r²SCAN, by Fröhlich's model and Feynman's solution of it, from the band masses, the Born charges and the vibrations at Γ", "program": "dft", "known_error": "In our tests on six simple semiconductors and halides, the electrons' coupling lay within 20% of the value that follows from measurements in five (listed by Devreese, arXiv:cond-mat/0004497) and was half of it in CuCl (whose measured phonon we took from memory), and holes, edges of d or f bands and compounds of Pb, Bi or Po weren't tested."}, "notes": ["Spin–orbit coupling is left out. Where an edge is made of the levels of Pt or Se, other than s levels, it can change that carrier's mass severalfold, and the other values change with the mass.", "Masses are in electron masses, at the polar phonons' energy from each band edge, and α is the Fröhlich coupling. The model leaves out short-range forces, which can trap a carrier whatever its α.", "Here k is in the reciprocal vectors of the cell that is given.", "The remaining notes are on the crystal's structure and ground state.", "The gap in r²SCAN is typically 20 to 30% too narrow, by our tests.", "With spin–orbit coupling a gap in r²SCAN is usually too narrow, so it needn't be nearer the real one than the gap without."], "caution": "Some of these results are doubtful; see the notes after them.", "structure": {"cell": {"a": 7.418, "c": 11.555}, "sites": [["Na", "2a", 0, 0, 0], ["Na", "2b", "1/3", "2/3", 0.1216], ["Pt", "2b", "1/3", "2/3", 0.8066], ["Pt", "6c", 0.1659, 0.8341, 0.314], ["Se", "6c", 0.16, 0.84, 0.7034], ["Se", "6c", 0.4988, 0.5012, 0.4194]], "relaxed_in": "r²SCAN", "starting_structure": "a calculated one from the Materials Project"}, "values": {"electron_frohlich_coupling": 0.524, "electron_polaron_binding_meV": 8.9, "electron_polaron_mass_m_e": 0.5, "hole_frohlich_coupling": 1.07, "hole_polaron_binding_meV": 18, "hole_polaron_mass_m_e": 2.3, "mean_longitudinal_polar_phonon_meV": 16}, "ground_state": {"method": "r²SCAN", "program": "dft", "energy_above_hull_meV_per_atom": 0, "magnetic_order": "none"}, "notes_on_the_results": {"notes": ["ε∞ is 10.71 and ε₀ is 14.1, and 1/ε∞ − 1/ε₀, as a mean over directions, is 0.0243. The longitudinal polar modes that screen most lie between 11 and 28 meV.", "Electrons, at M: the conductivity mass is 0.45, and α uses ⟨√m⟩² = 0.50. Summed over the polar modes, α is 0.52, and with a mean phonon of 17 meV the length √(ħ/2mω) is 21.2 Å. The polaron is bound by 8.9 meV, and its mass is 0.50. With the band's anisotropy, the coupling adds to the polaron's mass, to first order, as α = 0.58 would in a round band. By direction and band, the masses run from about 0.23 to 1.1 or more, so one mass stands for them only roughly.", "Holes, at a point near k = (0.25, 0.2, 0): the conductivity mass is 1.8, and α uses ⟨√m⟩² = 2.0. Summed over the polar modes, α is 1.07, and with a mean phonon of 17 meV the length √(ħ/2mω) is 10.6 Å. The polaron is bound by 18.5 meV, and its mass is 2.3. With the band's anisotropy, the coupling adds to the polaron's mass, to first order, as α = 1.42 would in a round band. By direction and band, the masses run from about 0.57 to 8.8 or more, so one mass stands for them only roughly. At M the valence bands are within 0.03 eV of this edge, which a parabola with that conductivity mass wouldn't be, so the holes' values are rough.", "Each band within 0.12 eV of an edge is calculated out to 0.4 Å⁻¹ from it, and interpolated smoothly between the calculated directions. The conductivity mass is from the carriers' mean squared speed in those bands, by Boltzmann's weights. Their kT is set to two fifths of the phonons' energy, so that a parabolic band's current would be carried at that energy.", "For the coupling and the range of masses, a band is taken as a parabola in each direction, which understates α and the polaron's mass where it flattens further out. Where it doesn't reach the phonons' energy, the parabola is fitted where it comes nearest to that, and is rough. In the coupling, a split-off band counts by its Boltzmann factor at 300 K, or is left out if it's over 0.04 eV away and flat in some direction. A polaron's mass is the conductivity mass times the factor that Feynman's whole solution gives for the ellipsoid that best fits its band.", "With so narrow a calculated gap, ε∞ and a light band's mass can be far off, and the polarons' values with them.", "The remaining notes are on the crystal's structure and ground state.", "The ground state's band edges weren't searched for again with spin–orbit coupling, so its gap with that may be too wide."]}, "run_times": {"this_property": ["r²SCAN DFPT Γ-point phonons, permittivity and Born charges with their ground state (24 atoms, 75 k-points, further k-points of its own for the field's response): 6.7 min on 16 vCPUs (Intel Xeon).", "r²SCAN single point with band energies, 2 runs (24 atoms, 18 k-points): 48 s (bands at 49 k-points) and 3.3 min (bands at 197 k-points) on 16 vCPUs (Intel Xeon).", "r²SCAN single point with band energies (24 atoms, 18 k-points, bands at 1 k-point): 36 s on 4 vCPUs (Intel Xeon).", "Together these used 2.9 vCPU-hours."]}}